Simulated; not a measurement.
{"material": "amorphous Ti₅₅Ge₄₅ oxide", "family": "optical oxide films and glasses", "design": {"base": "Ge", "second": "Ti", "second_percent": 55, "third": null, "third_percent": 0, "fourth": null, "fourth_percent": 0}, "nominal_atomic_percent": {"Ge": 15.0, "O": 66.67, "Ti": 18.33}, "method": "The learned potential PET-MAD-S 1.6 cooled 6 melts of about 100 atoms (starting temperature 3100 to 3700 K) at 69 to 80 K/ps, with its pressure corrected to DFT's, to 45% of their starting temperature, and then to 300 K in a few ps. r²SCAN+rVV10 then relaxed each glass's atoms and volume at 0 K. Springs kept the hot anions from pairing. So fast a quench leaves more disorder than a real glass has, and the composition may really crystallise or unmix. VASP then calculated the cells in r²SCAN+rVV10 at one k-point, without spin. A cell counts as relaxed if no force is over 0.15 eV/Å. A learned potential proposes how the ions follow a strain or a field, and directions in which it slides are pinned. That can leave one cell's modulus a fifth too high. The moduli are Voigt's averages, an upper bound. Neighbours are counted within 1.32 times the cation's usual distance to its three nearest anions, and their means are over the cations. The mean bond length averages each kind of bond's median. The formation energy is from the elements' crystals and molecules, whose runs had their own cutoff and k-meshes, with no correction. The electrons' responses are plain r²SCAN's. The spectrum is of independent electrons on a finer mesh, with the empty bands raised by HSE06's shift. Tauc's line is fitted where α is 30,000 to 200,000 per cm, and no gap is given where it ends well below the cells' lowest transitions. The index is at 633 nm, from ε∞ in a finite field, with that spectrum's dispersion.", "check_against_measurements": {"summary": "Against measurements on dense films and bulk glasses of oxides and oxynitrides, this method's mean error, and its root-mean-square error in a change, were: density 1% low and 5% (45 cases); Young's modulus 18% low and 21% (29 cases); index 1% high and 3% (34 cases); dielectric constant κ 3% low and 37% (76 cases); Tauc gap 13% low and 23% (31 cases, and 1 with no value). Over amorphous materials of all sorts, they were 1% high and 2% for 50 bond lengths, and 1% high and 13% for 53 coordination numbers. No formation energy or thermal conductivity was compared.", "properties": {"density": {"bar": "met", "least_change_taken_as_resolved": "12%"}, "Young's modulus": {"bar": "missed, with an error in a change of 21% (23% among films), against a bar of 11% and 64% for predicting no change", "least_change_taken_as_resolved": "26%"}, "refractive index": {"bar": "missed, with an error in a change of 4.1% among films, against a bar of 3.5% and 19% for predicting no change", "least_change_taken_as_resolved": "7%"}, "dielectric constant κ": {"bar": "missed, with an error in a change of 37% (45% among films), against a bar of 15% and 90% for predicting no change", "least_change_taken_as_resolved": "57%"}, "Tauc gap": {"bar": "missed, with an error in a change of 23%, against a bar of 9% and 39% for predicting no change", "least_change_taken_as_resolved": "26%"}, "mean bond length": {"bar": "missed, with an error in a change of 2.7% among films, against a bar of 2% and 22% for predicting no change", "least_change_taken_as_resolved": "4%"}, "mean coordination number": {"bar": "missed, with an error in a change of 13% (15% among films), against a bar of 10% and 69% for predicting no change", "least_change_taken_as_resolved": "17%"}}}, "density_g_per_cm3": {"mean": 3.949, "standard_error": 0.07, "cells": 6}, "youngs_modulus_gpa": {"mean": 87.652, "standard_error": 8.905, "cells": 5}, "refractive_index": {"mean": 2.064, "standard_error": 0.03, "cells": 4}, "static_dielectric_constant": {"mean": 16.051, "standard_error": 1.354, "cells": 4}, "tauc_gap_ev": {"mean": 4.247, "standard_error": 0.078, "cells": 4}, "mean_coordination": {"mean": 4.86, "standard_error": 0.081, "cells": 6}, "mean_bond_length_angstrom": {"mean": 1.855, "standard_error": 0.007, "cells": 6}, "formation_energy_ev_per_atom": {"mean": -2.566, "standard_error": 0.004, "cells": 6}, "reuss_lower_bound_on_youngs_modulus_gpa": 80.922, "neighbours": {"Ge": {"O": {"number": 4.278, "median_distance_angstrom": 1.765}}, "O": {"Ge": {"number": 0.962, "median_distance_angstrom": 1.765}, "Ti": {"number": 1.468, "median_distance_angstrom": 1.914}}, "Ti": {"O": {"number": 5.336, "median_distance_angstrom": 1.914}}}, "spectrum": {"note": "Near and below the gap it includes the defect states that so fast a quench leaves.", "photon_energy_ev": [3.2, 3.7, 4.2, 4.7, 5.2, 5.7, 6.2, 6.7, 7.2], "epsilon_2": [0.0, 0.0, 0.017, 0.599, 2.247, 3.781, 4.48, 4.421, 4.193]}, "notes_on_the_results": {"remarks": ["Cell 6 gave no elastic constants. They came out unstable, which this method's noise can cause.", "HSE06's highest filled and lowest empty levels at Γ, which may be a defect's, lie 4.45, 4.34, 4.10, 4.47 eV apart in the cells. It puts the six levels on each side of the gap 1.24 eV further apart, on average, than r²SCAN does.", "Tauc's line is fitted to the cells' mean r²SCAN spectrum of independent electrons, raised by that much, where α is 30,000 to 200,000 cm⁻¹. α first reaches 10,000 cm⁻¹ at 4.40 eV and 100,000 cm⁻¹ at 4.85 eV.", "The cells' own indices are 2.019, 2.030, 2.149, 2.055, and those cells' mean density is 3.988 g/cm³."]}, "run_times": ["melt and quench on the learned potential PET-MAD-S 1.6 (with VASP's single points, to correct its pressure), 6 runs (99 to 102 atoms): 5,816 to 9,157 s each on 4 vCPUs (AMD EPYC, Intel Xeon).", "r²SCAN+rVV10 relaxation in VASP, 6 runs (99 to 102 atoms): 546 to 6,914 s each on 16 vCPUs (AMD EPYC, Intel Xeon).", "r²SCAN response to a field in VASP, 4 runs (99 to 102 atoms): 1,301 to 4,723 s each on 16 vCPUs (AMD EPYC, Intel Xeon).", "r²SCAN response to a field in VASP (again, by damped steps, as the Born charges had missed their sum rule) (99 atoms): 6,562 s on 16 vCPUs (AMD EPYC).", "r²SCAN+rVV10 force constants in VASP, 4 runs (99 to 102 atoms): 1,236 to 2,719 s each on 16 vCPUs (AMD EPYC).", "r²SCAN+rVV10 elastic constants in VASP, 5 runs (99 to 102 atoms): 1,967 to 2,762 s each on 16 vCPUs (AMD EPYC, Intel Xeon).", "HSE06 levels in VASP, 4 runs (99 to 102 atoms): 223 to 447 s each on 16 vCPUs (AMD EPYC, Intel Xeon).", "r²SCAN optical spectrum in VASP, 4 runs (99 to 102 atoms): 769 to 1,433 s each on 16 vCPUs (AMD EPYC, Intel Xeon).", "r²SCAN+rVV10 elastic constants in VASP, with no result: 2,397 s on 16 vCPUs (Intel Xeon)."]}